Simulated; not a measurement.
{"formula": "Li3Eu2NbN4", "space_group": "C2/c", "property": "band gap", "method": {"name": "HSE06, without phonons or spin–orbit coupling", "program": "our DFT code", "known_error": "In our tests on three rock-salt chalcogenides of divalent europium, HSE06's gap was 1 to 1.5 eV narrower than the measured one, and we have no test on its other compounds."}, "notes": ["The least direct gap is taken within one spin.", "With divalent europium this gap depends on the code: VASP's is usually about 0.3 eV narrower than our DFT code's.", "HSE06's band edges were sought on its k-mesh, at points where the ground state's bands lie at or near their edges, and where its own levels pointed to a narrower gap. So a place that symmetry doesn't fix is usually taken from those bands, and is only rough.", "HSE06 with spin–orbit coupling isn't set up here for magnets.", "Coordinates of k are in the reciprocal axes of the conventional cell.", "The remaining notes are on the crystal's structure and ground state.", "r²SCAN can make the volume of a compound of divalent Eu 5% too small.", "r²SCAN puts europium's filled 4f states too high, so the real gap may be much wider than r²SCAN's.", "r²SCAN can choose the wrong magnetic order, or give one to a crystal that really has none."], "caution": "The crystal's structure or ground state is in some doubt; see the notes after the results.", "values": {"band_gap_eV": 1.73, "gap_type": "indirect", "valence_top_at": "zone-boundary point k = (0.5, 0.5, 0)", "conduction_bottom_at": "near k = (0.13, 0, −0.49)", "least_direct_gap_eV": 1.79, "least_direct_gap_at": "near k = (0.13, 0, −0.49)", "band_gap_with_spin_orbit_eV": null}, "structure": {"cell": {"a": 10.573, "b": 5.542, "c": 10.929, "beta": 120.7}, "sites": [["Li", "4e", 0, 0.1417, 0.25], ["Li", "8f", 0.2019, 0.22, 0.5712], ["Eu", "8f", 0.1387, 0.2753, 0.099], ["Nb", "4e", 0, 0.6599, 0.25], ["N", "8f", 0.1049, 0.1293, 0.6859], ["N", "8f", 0.1244, 0.4457, 0.4071]], "relaxed_in": "r²SCAN", "starting_structure": "a calculated one from the Open Quantum Materials Database"}, "ground_state": {"method": "r²SCAN", "program": "our DFT code", "energy_above_hull_meV_per_atom": 55, "band_gap_eV": 0.35, "magnetic_order": "ferromagnetic"}, "notes_on_the_results": {"notes": ["Both edges belong to the majority spin.", "The remaining notes are on the crystal's structure and ground state.", "The crystal's relaxation moved far from the starting structure."]}, "run_times": {"this_property": ["Our DFT code, HSE06 single point with band energies (20 atoms, 30 k-points, bands at 8 k-points, spin-polarised): 42 s on 16 vCPUs (AMD EPYC)."]}}